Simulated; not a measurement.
{"formula": "Cs2Co3RhF12", "space_group": "C2/m", "property": "electric field gradients and quadrupole couplings", "method": {"name": "r²SCAN+U (U = 2.3 eV on Co)", "program": "dft", "known_error": "In our tests on 74 crystals, none a known magnet or with a U, 83 quadrupole couplings lay typically 10% from the measured ones, but small ones can be far off, and in four salts with nearly degenerate d orbitals Fe's Mössbauer splittings were mostly 1.6 to 3 times too large."}, "notes": ["The gradients are for atoms at rest. Vzz is the tensor's principal value of largest size. A coupling is the size of eQVzz/h, for the isotope's tabulated quadrupole moment Q (Stone, IAEA, INDC(NDS)-0833, 2021). A site's number counts its element's sites in the structure's order.", "The gradients are those of the magnetic state, whose order, uneven filling of the orbitals or slight distortion can give a site a gradient or an asymmetry that the structure's symmetry forbids. Where it makes a site's atoms differ, the largest is given. An NQR line leaves out the hyperfine field of that order, which would split it.", "The remaining notes are on the crystal's structure and ground state.", "r²SCAN+U can choose the wrong magnetic order, or give one to a crystal that really has none.", "With a U, an order of the d orbitals can distort a crystal far more than it really does."], "caution": "Some of these results are doubtful; see the notes after them.", "values": {"sites": {"Cs": {"Vzz_1e21_V_per_m2": 0.77, "asymmetry": 0.05, "isotope": "133Cs", "quadrupole_coupling_size_MHz": 0.064, "highest_NQR_line_MHz": 0.014}, "Co1": {"Vzz_1e21_V_per_m2": -12.8, "asymmetry": 0.19, "Vzz_axis": "at 65° to its shortest bond (to F)", "isotope": "59Co", "quadrupole_coupling_size_MHz": 130, "highest_NQR_line_MHz": 27.8}, "Co2": {"Vzz_1e21_V_per_m2": 10.1, "asymmetry": 0.42, "Vzz_axis": "at 43° to its shortest bond (to F)", "isotope": "59Co", "quadrupole_coupling_size_MHz": 102, "highest_NQR_line_MHz": 21.5}, "Rh": {"Vzz_1e21_V_per_m2": -3.16, "asymmetry": 0.39}, "F1": {"Vzz_1e21_V_per_m2": 14.7, "asymmetry": 0.19}, "F2": {"Vzz_1e21_V_per_m2": 7.88, "asymmetry": 0.3}, "F3": {"Vzz_1e21_V_per_m2": 8.53, "asymmetry": 0.14}, "F4": {"Vzz_1e21_V_per_m2": 14.8, "asymmetry": 0.26}}}, "structure": {"cell": {"a": 12.696, "b": 7.328, "c": 7.405, "beta": 125.09}, "sites": [["Cs", "4i", 0.3789, 0, 0.64], ["Co", "2a", 0, 0, 0], ["Co", "4e", 0.25, 0.25, 0], ["Rh", "2c", 0, 0, 0.5], ["F", "4i", 0.0702, 0, 0.3222], ["F", "4i", 0.3165, 0, 0.0632], ["F", "8j", 0.1233, 0.1936, 0.0676], ["F", "8j", 0.125, 0.1969, 0.6719]], "relaxed_in": "r²SCAN+U (U = 2.3 eV on Co)", "starting_structure": "a calculated one from the Alexandria database"}, "ground_state": {"method": "r²SCAN+U", "program": "dft", "energy_above_hull_meV_per_atom": 7, "magnetic_order": "ferrimagnetic", "kind_of_order_is_decided_in_this_method": false}, "notes_on_the_results": {"notes": ["By Löwdin's projections, Co1's d orbitals hold 6.96 electrons, and dxy + dx²−y² − (dxz + dyz)/2 − dz² is −0.50, with z along the axis of Vzz; Co2's d orbitals hold 7.04 electrons, and dxy + dx²−y² − (dxz + dyz)/2 − dz² is +0.39, with z along the axis of Vzz. These counts move charge from anions to cations, so they compare only between sites with like neighbours, and to about 0.03 electron. A positive imbalance makes Vzz more positive, but uneven p orbitals, which aren't counted, often outweigh it.", "At Cs, Rh, F1, F2, F3 and F4, a coarser mesh of k-points may change the gradient by up to a quarter, or by 0.04 × 10²¹ V/m² where it is small.", "The remaining notes are on the crystal's structure and ground state.", "The crystal's structure is within 0.1 Å of space group R-3m.", "The crystal's relaxation began in space group R-3m with 18 atoms in the primitive cell, and didn't keep that symmetry.", "The magnetic order is undecided, since the lowest states are too close to rank with confidence.", "The electrons with a U may settle in several states, and this is the lowest that a search found in this cell.", "The ground state's Fermi level lies about 0.2 eV below a gap of about 2.0 eV, with 1 hole between them for every 18 atoms.", "The crystal comes out as a metal with its U, which suits insulators: a U favours moments, and an order of charges or orbitals that would open a gap can be missed."]}, "run_times": {"this_property": ["r²SCAN+U single point with electric field gradients, 2 runs (18 atoms, spin-polarised): 2.0 min (300 k-points) and 4.3 min (700 k-points) on 16 vCPUs (Intel Xeon).", "r²SCAN+U single point (18 atoms, 384 k-points, spin-polarised): 3.1 min on 16 vCPUs (Intel Xeon).", "Together these used 2.5 vCPU-hours."]}}